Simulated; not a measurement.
{"material": "amorphous SiO₂/largely crystalline HfO₂ with an oxide layer of 75% Sr and 25% Tc", "family": "dipole layers between amorphous silica and largely crystalline hafnia", "design": {"dopant": "Tc", "codopant": "Sr", "share": 75}, "added_cations_1e14_per_cm2": {"Sr": 5.44, "Tc": 1.81}, "method": "Learned potentials made this structure. NEP89 quenched the two films, and PET-MAD relaxed them, and then, with every mass set to 25 u, melted the middle of the stack at 5000 K, held it at 3200 K for 4.5 ps, cooled it to 1400 K in 9 ps and then to 100 K, and relaxed it. r²SCAN at 500 eV (PAW, Γ point, dipole correction) then relaxed it for up to 12 steps, towards 0.12 eV/Å. Atoms tagged 0 stayed where the potentials put them, and those tagged 2 moved as one body. The undoped stacks' and crystalline oxides' values were calculated beforehand in the DFT code, with the same PAW files. A threshold shift is the vacuum step of a blank, which is the same stack with a layer of HfO₂, less this stack's. In trials with Tc alone, no chain of bonds joined the silica to the hafnia in 8 of 11 cells. The shift of such a cell is that of two separate faces with the oxide between them, and not of a bonded gate stack.", "check_against_measurements": "This method missed its check: for six elements, differences between mean shifts were 0.32 V off, where 0.25 was allowed and predicting no change gives 0.44. That supports a large change's direction, and not its size. The other quantities are unchecked. Measured with Sr alone, in other stacks: the most negative of five caps of unknown dose (Kirsch et al., Applied Physics Letters, 2008), whose shifts were 0.25 to 0.6 V in size (Sivasubramani et al., VLSI Symposium 2007). No measured shift was compared for Tc.", "limits": "There is no silicon channel, gate metal or fixed charge, and the layer was put at the interface by hand. The potentials have no explicit long-range electrostatics. PET-MAD's energies favour large dipoles more than r²SCAN's do, so it probably exaggerates differences between layers. The slab's free faces can set its gap. The melt's height is fixed by an assumed volume for each oxide, which the added thickness mostly repeats.", "note": "This is one small glass. Its step scatters from glass to glass by 0.6 to 1.2 V, depending on the layer, so only the mean of many is a prediction. A state's shares are as the DFT code divides it among the atoms, and another division would give other shares.", "zero_of_the_shifts": "The blank only adds HfO₂ to HfO₂, which should shift nothing, yet its vacuum step lies 0.26 ± 0.05 V from that of the stack with no layer, for an unknown cause. So the zero of these shifts is unsure by about that much, and those from the blank were mostly more negative than the measured ones.", "threshold_shift_of_all_cells_V": {"mean": -0.883, "standard_error": 0.09, "cells": 110, "mean_from_the_stack_with_no_layer": -0.602}, "r2SCAN": {"vacuum_step_hafnia_less_silica_eV": 0.677, "slab_gap_eV": 0.712, "highest_filled_state_shares": {"Si": 0.0, "O": 0.95, "Hf": 0.04, "Sr": 0.0, "Tc": 0.0}, "lowest_empty_state_shares": {"Si": 0.01, "O": 0.49, "Hf": 0.0, "Sr": 0.01, "Tc": 0.49}, "threshold_shift_V": -2.51, "largest_force_left_eV_per_angstrom": 0.21, "dopants": {"Sr": {"effective_coordination_number": 4.53, "oxygen_bond_angstrom": 2.466, "share_of_its_oxygens_on_Si": 0.54, "share_of_its_oxygens_on_Hf": 0.42}, "Tc": {"effective_coordination_number": 4.06, "oxygen_bond_angstrom": 1.733, "share_of_its_oxygens_on_Si": 0.12, "share_of_its_oxygens_on_Hf": 0.0}}, "Si_O_Si_bridges": 42, "oxygens_on_one_Si": 12, "O_O_bonds": 0}, "structure_from_the_learned_potentials": {"cell_angstrom": [10.5, 10.5, 30.0], "elements": "Si O O O O Si O Si O O O O O O O O Si O O O O Si Si O Si Si Si Si O O O O O O O O O Si O O O Si Si O O O Si O Si Si Si Si O O Si O O O O O O O Si Si O O Si Si O Si O O Hf O O O Hf O O Hf O Hf Hf Hf O O O Hf Hf Hf O O O O O O O O O O O Hf O Hf Hf O O O Hf Hf O Hf O Hf O O O O O Hf Hf O O O O O Hf O O O O Hf Hf O Hf O O O O O O O Hf Hf O Sr O O O O Sr Sr Sr Tc O O O O Tc O Sr O Sr O O", "tags": "111110011001101000000000011101110111111111001001100110110110101100000001212111111121211212121212122122221121111111212222212221112212211122221222111111111111111111111", "positions_angstrom": [[0.087, 9.27, 10.946], [5.163, 3.047, 9.687], [10.375, 10.172, 12.28], [4.474, 4.845, 13.222], [4.088, 0.532, 10.188], [8.188, 0.898, 6.825], [1.486, 5.811, 5.176], [4.069, 2.164, 10.552], [1.529, 5.015, 12.034], [5.612, 6.841, 7.172], [10.018, 4.666, 8.435], [7.923, 3.204, 9.665], [0.849, 2.263, 12.564], [2.063, 1.444, 7.796], [9.081, 9.12, 10.224], [3.98, 1.221, 5.847], [5.26, 0.381, 6.418], [0.76, 6.857, 7.491], [5.217, 0.581, 8.019], [10.128, 4.132, 5.929], [8.543, 2.496, 7.152], [6.962, 6.324, 7.971], [1.515, 7.2, 6.085], [6.756, 0.891, 6.013], [4.861, 9.972, 9.127], [1.258, 3.474, 11.497], [9.351, 2.552, 10.163], [3.221, 8.045, 13.029], [9.312, 0.175, 5.851], [6.57, 2.266, 17.481], [6.418, 4.1, 11.715], [2.534, 2.807, 10.625], [3.102, 7.544, 6.299], [0.6, 7.708, 11.213], [4.538, 2.291, 12.115], [2.415, 6.897, 14.062], [6.291, 9.397, 9.79], [10.106, 0.743, 17.48], [1.162, 10.183, 10.044], [10.253, 1.69, 9.101], [6.508, 5.432, 9.356], [5.346, 3.518, 12.971], [1.259, 4.335, 5.889], [4.125, 8.691, 8.434], [1.692, 5.85, 9.672], [7.865, 5.227, 7.106], [2.407, 1.551, 6.166], [9.313, 1.361, 14.096], [9.937, 1.213, 12.689], [0.943, 5.465, 8.312], [9.067, 4.085, 7.184], [7.836, 9.17, 9.165], [3.272, 0.965, 19.516], [0.387, 9.993, 7.715], [1.684, 6.45, 11.175], [8.176, 0.832, 19.459], [1.448, 0.438, 5.47], [8.966, 1.648, 11.435], [5.886, 2.801, 14.274], [7.754, 7.709, 8.404], [10.386, 3.686, 10.679], [8.077, 10.421, 8.17], [6.513, 3.919, 10.083], [2.36, 0.905, 16.776], [0.643, 8.482, 5.532], [5.111, 9.277, 6.094], [0.287, 9.986, 6.092], [4.492, 8.036, 6.977], [2.027, 2.975, 5.432], [0.948, 0.635, 8.716], [1.867, 4.512, 7.392], [3.527, 9.549, 21.165], [8.492, 9.677, 23.286], [9.375, 2.204, 17.573], [4.611, 9.67, 24.772], [2.377, 2.398, 17.539], [9.828, 0.837, 20.688], [3.574, 4.48, 19.173], [0.714, 2.568, 20.707], [2.186, 6.201, 19.595], [6.32, 4.556, 19.047], [4.947, 7.964, 20.586], [0.657, 0.915, 24.383], [2.171, 9.595, 19.497], [7.377, 0.928, 23.002], [8.726, 6.149, 21.118], [4.542, 5.737, 15.798], [5.908, 0.923, 24.396], [7.482, 6.208, 19.431], [3.249, 6.161, 23.291], [5.986, 2.507, 20.423], [1.802, 9.663, 24.81], [6.046, 6.218, 20.941], [4.611, 6.164, 24.773], [3.504, 6.19, 21.141], [1.803, 6.16, 24.81], [9.87, 6.18, 15.722], [7.056, 6.176, 24.824], [1.806, 2.662, 24.809], [0.744, 9.716, 20.946], [4.661, 4.42, 22.808], [0.659, 7.914, 24.387], [4.657, 0.918, 22.811], [0.658, 4.413, 24.386], [2.321, 2.822, 19.548], [3.482, 1.095, 15.652], [4.614, 2.672, 24.765], [3.526, 7.883, 19.127], [7.602, 2.795, 18.996], [10.074, 7.964, 20.679], [1.06, 4.511, 19.052], [4.824, 0.908, 20.756], [2.075, 6.009, 16.588], [10.094, 4.393, 20.637], [9.904, 0.927, 22.799], [3.56, 2.817, 21.206], [9.908, 7.922, 22.803], [4.661, 7.913, 22.814], [9.861, 9.677, 24.757], [5.908, 4.423, 24.398], [8.494, 6.176, 23.291], [1.038, 7.869, 19.182], [7.379, 7.925, 23.006], [7.057, 2.674, 24.818], [7.054, 9.674, 24.815], [8.763, 9.592, 21.215], [4.999, 4.423, 20.627], [6.404, 9.832, 17.087], [2.13, 0.913, 22.995], [9.862, 6.171, 24.764], [8.747, 2.757, 21.106], [8.492, 2.677, 23.287], [3.247, 9.664, 23.293], [2.375, 9.34, 12.944], [7.497, 9.532, 18.647], [6.185, 7.742, 18.916], [9.906, 4.425, 22.802], [2.135, 7.912, 23.002], [7.379, 4.43, 23.007], [2.131, 4.412, 22.996], [5.941, 9.844, 20.233], [9.865, 2.673, 24.759], [5.91, 7.92, 24.4], [3.247, 2.665, 23.288], [7.522, 6.468, 14.13], [4.714, 3.155, 16.557], [4.701, 8.1, 13.591], [9.034, 10.089, 17.219], [0.751, 6.138, 20.994], [7.386, 6.363, 16.986], [0.277, 3.883, 16.739], [5.868, 6.586, 12.257], [2.823, 0.986, 13.462], [2.953, 5.601, 15.161], [0.47, 0.524, 18.876], [0.776, 0.887, 16.294], [8.742, 7.888, 19.126], [8.858, 4.551, 19.01], [8.208, 5.812, 15.577], [8.175, 4.111, 15.57], [7.502, 1.1, 15.609], [2.403, 3.991, 14.914], [4.618, 8.465, 16.869], [2.642, 9.973, 17.499], [3.118, 7.11, 11.626]]}, "structure_after_r2SCAN": {"cell_angstrom": [10.5, 10.5, 30.0], "elements": "Si O O O O Si O Si O O O O O O O O Si O O O O Si Si O Si Si Si Si O O O O O O O O O Si O O O Si Si O O O Si O Si Si Si Si O O Si O O O O O O O Si Si O O Si Si O Si O O Hf O O O Hf O O Hf O Hf Hf Hf O O O Hf Hf Hf O O O O O O O O O O O Hf O Hf Hf O O O Hf Hf O Hf O Hf O O O O O Hf Hf O O O O O Hf O O O O Hf Hf O Hf O O O O O O O Hf Hf O Sr O O O O Sr Sr Sr Tc O O O O Tc O Sr O Sr O O", "tags": "111110011001101000000000011101110111111111001001100110110110101100000001212111111121211212121212122122221121111111212222212221112212211122221222111111111111111111111", "positions_angstrom": [[0.152, 9.216, 10.883], [5.302, 2.963, 9.68], [10.505, 10.109, 12.215], [4.738, 4.838, 13.26], [4.132, 0.522, 10.205], [8.188, 0.898, 6.825], [1.486, 5.811, 5.176], [4.174, 2.15, 10.578], [1.65, 4.994, 12.017], [5.612, 6.841, 7.172], [10.018, 4.666, 8.435], [8.038, 3.179, 9.694], [1.141, 2.172, 12.385], [2.063, 1.444, 7.796], [9.115, 9.096, 10.194], [3.98, 1.221, 5.847], [5.26, 0.381, 6.418], [0.76, 6.857, 7.491], [5.217, 0.581, 8.019], [10.128, 4.132, 5.929], [8.543, 2.496, 7.152], [6.962, 6.324, 7.971], [1.515, 7.2, 6.085], [6.756, 0.891, 6.013], [4.861, 9.972, 9.127], [1.445, 3.471, 11.417], [9.451, 2.556, 10.24], [3.553, 7.895, 12.992], [9.312, 0.175, 5.851], [7.514, 1.862, 17.482], [6.542, 4.063, 11.666], [2.705, 2.9, 10.492], [3.102, 7.544, 6.299], [0.65, 7.666, 11.164], [4.602, 2.307, 12.147], [3.019, 6.695, 14.14], [6.307, 9.403, 9.761], [11.154, 0.286, 17.426], [1.219, 10.142, 9.991], [10.26, 1.663, 9.131], [6.569, 5.392, 9.327], [5.548, 3.462, 12.946], [1.259, 4.335, 5.889], [4.125, 8.691, 8.434], [1.721, 5.83, 9.653], [7.865, 5.227, 7.106], [2.407, 1.551, 6.166], [9.997, 1.268, 14.183], [10.259, 1.18, 12.664], [0.943, 5.465, 8.312], [9.067, 4.085, 7.184], [7.842, 9.17, 9.162], [4.369, 0.509, 19.48], [0.387, 9.993, 7.715], [1.772, 6.43, 11.161], [9.252, 0.391, 19.417], [1.448, 0.438, 5.47], [9.14, 1.699, 11.567], [6.296, 2.836, 14.165], [7.754, 7.709, 8.404], [10.532, 3.683, 10.655], [8.077, 10.421, 8.17], [6.604, 3.883, 10.054], [3.43, 0.465, 16.749], [0.643, 8.482, 5.532], [5.111, 9.277, 6.094], [0.287, 9.986, 6.092], [4.492, 8.036, 6.977], [2.027, 2.975, 5.432], [0.948, 0.635, 8.716], [1.867, 4.512, 7.392], [4.626, 9.099, 21.134], [9.606, 9.216, 23.258], [10.382, 1.731, 17.46], [5.725, 9.209, 24.744], [3.386, 1.938, 17.53], [10.915, 0.39, 20.654], [4.674, 4.016, 19.119], [1.806, 2.095, 20.668], [3.279, 5.752, 19.588], [7.413, 4.117, 19.039], [6.039, 7.493, 20.61], [1.771, 0.455, 24.355], [3.268, 9.145, 19.472], [8.491, 0.467, 22.975], [9.845, 5.67, 21.089], [5.313, 5.495, 15.688], [7.022, 0.462, 24.369], [8.573, 5.739, 19.454], [4.363, 5.7, 23.264], [7.078, 2.047, 20.397], [2.916, 9.202, 24.783], [7.158, 5.745, 20.962], [5.725, 5.704, 24.746], [4.626, 5.723, 21.1], [2.917, 5.7, 24.783], [10.707, 5.592, 15.486], [8.17, 5.716, 24.797], [2.92, 2.201, 24.782], [1.845, 9.281, 20.901], [5.775, 3.96, 22.781], [1.773, 7.453, 24.36], [5.771, 0.457, 22.783], [1.772, 3.952, 24.358], [3.419, 2.361, 19.535], [4.43, 0.741, 15.532], [5.728, 2.212, 24.738], [4.614, 7.436, 19.13], [8.649, 2.341, 18.957], [11.185, 7.509, 20.656], [2.157, 4.058, 19.071], [5.915, 0.448, 20.736], [2.944, 5.684, 16.627], [11.184, 3.934, 20.628], [11.018, 0.467, 22.771], [4.663, 2.358, 21.171], [11.022, 7.461, 22.776], [5.775, 7.452, 22.786], [10.975, 9.216, 24.729], [7.022, 3.962, 24.371], [9.608, 5.716, 23.264], [2.133, 7.418, 19.157], [8.493, 7.464, 22.978], [8.171, 2.213, 24.791], [8.168, 9.213, 24.788], [9.857, 9.126, 21.149], [6.088, 3.969, 20.611], [7.446, 9.319, 17.184], [3.244, 0.452, 22.967], [10.976, 5.71, 24.737], [9.841, 2.313, 21.055], [9.606, 2.216, 23.26], [4.361, 9.203, 23.266], [2.645, 9.15, 13.123], [8.593, 9.036, 18.718], [7.278, 7.267, 18.953], [11.02, 3.964, 22.775], [3.249, 7.451, 22.974], [8.493, 3.969, 22.98], [3.245, 3.952, 22.969], [7.046, 9.378, 20.254], [10.979, 2.212, 24.731], [7.024, 7.46, 24.373], [4.361, 2.204, 23.26], [8.26, 6.11, 14.084], [5.653, 2.849, 16.54], [5.114, 8.001, 13.223], [10.088, 9.616, 17.189], [1.864, 5.69, 20.98], [8.351, 6.005, 16.928], [1.184, 3.615, 16.92], [6.516, 6.459, 12.418], [2.854, 0.815, 13.79], [3.689, 5.347, 15.1], [1.526, 0.08, 18.812], [1.834, 0.392, 16.226], [9.849, 7.394, 19.098], [9.964, 4.089, 18.944], [9.007, 5.372, 15.474], [8.762, 3.701, 15.505], [8.449, 0.53, 15.816], [3.062, 3.74, 14.919], [5.681, 7.919, 16.99], [3.75, 9.539, 17.459], [3.194, 7.064, 11.576]]}, "run_times": ["melt and quench of 2 cells with the learned potential PET-MAD, 64 runs (165 atoms): 2,570 to 5,866 s each on 4 vCPUs (AMD EPYC, Intel Xeon).", "r²SCAN relaxation, 127 runs (165 atoms): 171 to 1,228 s each on 16 vCPUs (AMD EPYC, Intel Xeon).", "HSE06 single point, 4 runs (165 atoms): 699 to 2,235 s each on 16 vCPUs (AMD EPYC, Intel Xeon)."]}